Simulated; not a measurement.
{"formula": "CoGeTeO6", "space_group": "P-31c", "property": "magnetic ground state among collinear orders", "method": {"name": "r²SCAN+U (U = 2.3 eV on Co)", "program": "dft", "known_error": "On oxides and halides with a U in our tests, it told rightly whether a magnet has a net moment or is an antiferromagnet in 158 of 184, missed measured ordered moments by 0.3 μB on average, and gave an order to 10 of 11 that really have none. Its competing phases and elements may have used one too. Put on one zero, their energies agreed within 0.13 meV per atom in nine of ten, but about one magnetic run in fifty ended in another state."}, "notes": ["The moments are spins alone, and a site's is that within a sphere whose radius is about 0.4 of its atom's shortest bond.", "The values with spin–orbit coupling rest on a further run, with no atom moved and the spins started along c. All the others leave it out.", "In our tests on oxides, the gap in r²SCAN with a U missed measured ones by 0.5 eV on average, and was about as often too wide as too narrow."], "caution": "Some of these results are doubtful; see the notes after them.", "structure": {"cell": {"a": 4.988, "c": 9.003}, "sites": [["Co", "2b", 0, 0, 0], ["Ge", "2c", "1/3", "2/3", 0.25], ["Te", "2d", "2/3", "1/3", 0.25], ["O", "12i", 0.0049, 0.3599, 0.1346]], "relaxed_in": "r²SCAN+U (U = 2.3 eV on Co)", "starting_structure": "a calculated one from the Alexandria database"}, "values": {"magnetic_order": "antiferromagnetic", "kind_of_order_is_decided_in_this_method": true, "net_moment_μB_per_formula_unit": 0.0, "site_moments_μB": {"Co": [2.68, -2.68]}, "with_spin_orbit": {"sizes_of_spin_moments_μB": {"Co": 2.68}}, "without_it_on_the_same_k_points": {"sizes_of_spin_moments_μB": {"Co": 2.68}}, "list_of_orders": [{"order": "the ground state's order (spins opposed in all of the Co–Co pairs at 4.50 Å and none at 4.99 Å)", "energy_meV_per_magnetic_atom": -6.1}, {"order": "spins opposed in none of the Co–Co pairs at 4.50 Å and 2/3 at 4.99 Å", "energy_meV_per_magnetic_atom": -4.2}, {"order": "spins opposed in half of the Co–Co pairs at 4.50 Å and 2/3 at 4.99 Å", "energy_meV_per_magnetic_atom": -3.2}, {"order": "spins opposed in half of the Co–Co pairs at 4.50 Å and none at 4.99 Å", "energy_meV_per_magnetic_atom": -3.1}, {"order": "parallel spins", "energy_meV_per_magnetic_atom": 0}]}, "ground_state": {"method": "r²SCAN+U", "program": "dft", "energy_above_hull_meV_per_atom": 16}, "notes_on_the_results": {"notes": ["By their coarse meshes of k-points, the list's energies can be several meV off.", "Spins are opposed in all of the Co–Co pairs at 4.50 Å and in none at 4.99 Å. The spins form alternating (001) layers, 4.5 Å apart.", "This is the lowest state found from eight collinear starts. The list's distances and energies, per Co, are from rougher runs with fewer k-points, on the structure relaxed from parallel spins. With the full k-points, and relaxed only where that promised a gain, this state lies 6.0 meV per Co below parallel spins. Relaxing this order promised next to no gain, so its structure is the one to which the parallel start relaxed. The list leaves out further states, from −2.2 up.", "The electrons with a U may settle in several states, and this is the lowest that a search found in this cell."]}}